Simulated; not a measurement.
{"formula": "Er2Zn(SO4)2(TeO3)2", "space_group": "P-1", "property": "band gap under pressure", "method": {"name": "r²SCAN, from cells of slightly less and more volume with the shape and atoms relaxed, at 0 K", "program": "our DFT code", "known_error": "In our tests of r²SCAN on nine mostly stiff crystals without moments, the gap's dE/d ln V was on average 1.0 eV from the measured one and its dE/dP 7 meV per GPa, though a soft crystal's error per GPa can be many times that; none of those tests used our PAW files with 4f in the core."}, "notes": ["With 4f held in the core, the band edges are those of the other electrons, and the real crystal may have a 4f level between them.", "The slopes leave out spin–orbit coupling, which can change them.", "The remaining notes are on the crystal's structure and ground state.", "Er is calculated as trivalent, with its 4f electrons held in the core, so their moment and levels are left out. Its PAW file is pslibrary's, regenerated with an added f projector that was set by agreement with VASP.", "The gap in r²SCAN is usually too narrow, but the 4f levels that are left out, above all Pr's and Tb's, can really lie inside a wide gap, and make the real one narrower still.", "The ground state's values with spin–orbit coupling are our DFT code's without it, plus the changes that VASP finds in r²SCAN, since our DFT code can't add it with our PAW files that hold 4f electrons in the core."], "caution": "Some of these results are doubtful; see the notes after them.", "structure": {"cell": {"a": 5.221, "b": 7.757, "c": 8.036, "alpha": 64.29, "beta": 73.23, "gamma": 85.42}, "sites": [["Er", "2i", 0.0774, 0.2521, 0.5178], ["Zn", "1a", 0, 0, 0], ["Te", "2i", 0.4848, 0.7249, 0.1632], ["S", "2i", 0.2411, 0.7542, 0.7475], ["O", "2i", 0.1079, 0.5919, 0.7502], ["O", "2i", 0.1349, 0.7699, 0.9304], ["O", "2i", 0.1788, 0.926, 0.5857], ["O", "2i", 0.2466, 0.559, 0.3967], ["O", "2i", 0.2486, 0.923, 0.1696], ["O", "2i", 0.2778, 0.1949, 0.7448], ["O", "2i", 0.4678, 0.2677, 0.2882]], "relaxed_in": "r²SCAN", "starting_structure": "a calculated one from the Materials Project"}, "values": {"gap_slope_with_pressure_meV_per_GPa": null, "gap_slope_with_log_volume_eV": null, "least_direct_gap_slope_with_log_volume_eV": -0.54, "hydrostatic_bulk_modulus_GPa": 51.0}, "ground_state": {"method": "r²SCAN", "program": "our DFT code", "energy_above_hull_meV_per_atom": 0, "band_gap_eV": 4.59, "band_gap_with_spin_orbit_eV": 4.55, "magnetic_order_without_4f_moments": "none"}, "notes_on_the_results": {"notes": ["With 2% less and more volume (steps of 0.02 in ln V), and the shape and atoms relaxed, the pressure changes by +1.14 and −0.90 GPa, which is a bulk modulus of 51.0 GPa. Each 1% of volume changes a by 0.34%, b by 0.23% and c by 0.32%, and the angles too.", "The r²SCAN gap changes by −1 meV when squeezed and by +19 meV when stretched. Those make no single slope. The squeezed side alone gives a dE/d ln V of 0.05 eV and the stretched side 0.94, and neither counts as a result.", "The least direct gap changes by +10 meV when squeezed and by −11 meV when stretched, so its dE/d ln V is −0.54 eV and its dE/dP is 10.6 meV per GPa.", "A slope of under 1 eV in the volume is within the method's error, so even its sign is unsure."]}, "run_times": {"this_property": ["Our DFT code, r²SCAN relaxation in a fixed cell, 11 runs (21 atoms, 175 k-points): from 28 s (5 steps) to 1.8 min (6 steps) on 16 vCPUs, summing to 8.2 min.", "Our DFT code, r²SCAN single point with band energies, 3 runs (21 atoms, 45 k-points, bands at 67 k-points): 10 to 13 s each on 16 vCPUs (AMD EPYC), summing to 34 s.", "Together these used 2.4 vCPU-hours."]}}